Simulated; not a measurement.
{"formula": "Zr4CN", "space_group": "I4_1md", "property": "surface energy and work function", "of": {"face": "(1 0 1)", "terminations": ["half a plane of N, with Zr at 1.02 Å and Zr2N at 1.24 Å beneath it as cut", "half a plane of N, with Zr at 1.02 Å and Zr2C at 1.28 Å beneath it as cut"]}, "method": {"name": "r²SCAN on a slab", "program": "dft", "known_error": "In our r²SCAN tests, work functions were 0.2 eV too low on average and up to 0.7 (37 faces of 16 crystals), and five elements' mean surface energies within 21% of measurement; compounds' are untested."}, "notes": ["The surface stress is rough: in our test on one face of a metal, it went from 0.8 to 1.9 N/m with the mesh and the thickness.", "The cut leaves half of one plane on each side, and a face that ends in a whole plane can have very different values.", "The cut breaks 32.9 Zr–Zr (3.11 to 3.40 Å), 10.1 Zr–N (2.26 to 2.29 Å) and 2.5 Zr–C (2.33 Å) bonds per nm², for the two new faces together.", "The slab's two sides differ, so its energy and stress are their means, and any pair of numbers is in the order of the terminations.", "The slab is bare and stoichiometric. A learned potential (PET-OMat) chose its cut and starting positions, from which r²SCAN relaxed it, with its middle held. A reconstruction may have been missed, and no other thickness was tried."], "values": {"mean_surface_energy_J_per_m2": 2.06, "work_function_eV": [3.78, 3.93], "mean_tensile_surface_stress_averaged_over_directions_N_per_m": 0.9, "outer_atoms_move_out_from_slab_middle_A": [{"N": -0.48}, {"N": -0.49}]}, "structure": {"cell": {"a": 7.719, "c": 6.709}, "sites": [["Zr", "8b", 0, 0.2016, 0], ["Zr", "8b", 0, 0.2035, 0.4925], ["C", "4a", 0, 0, 0.7421], ["N", "4a", 0, 0, 0.2507]], "relaxed_in": "r²SCAN", "starting_structure": "a calculated one from the Alexandria database", "slab": {"atoms": 72, "thickness_A": 15.2, "surface_cell": {"a": 6.41, "b": 12.66, "gamma": 103.2}}}, "ground_state": {"method": "r²SCAN", "program": "dft", "energy_above_hull_meV_per_atom": 33, "magnetic_order": "none"}, "notes_on_the_results": {"notes": ["Another cut of this face gives 2.05 J/m², as the mean of its two sides."]}, "run_times": {"this_property": ["The learned potential PET-OMat, first guess at the structure, which DFT may not use (12 atoms): 14 s on 4 vCPUs (Intel Xeon).", "The learned potential PET-OMat, screening and relaxations of candidate slabs, 3 runs (at most 112 atoms): from 62 s (1 face) to 2.8 min (13 faces) on 16 vCPUs (AMD EPYC), summing to 5.3 min.", "r²SCAN relaxation in a fixed cell, 3 runs (cell with vacuum, 6 steps): from 86 s (60 atoms, 18 k-points) to 3.1 min (36 atoms, 36 k-points) on 16 vCPUs, summing to 7.3 min.", "r²SCAN relaxation in a fixed cell (24 atoms, 36 k-points, cell with vacuum, 6 steps): 3.4 min on 4 vCPUs (Intel Xeon Platinum 8375C).", "r²SCAN single point, 4 runs: from 39 s (36 atoms, 81 k-points, cell with vacuum) to 3.3 min (72 atoms, 45 k-points, cell with vacuum) on 16 vCPUs, summing to 7.8 min.", "r²SCAN single point, 4 runs: from 79 s (12 atoms, 1,053 k-points) to 4.6 min (12 atoms, 1,215 k-points) on 4 vCPUs, summing to 14 min.", "Together these used 6.6 vCPU-hours.", "These runs were for 4 cuts of its faces together."]}}